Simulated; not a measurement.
{"series": "Hyperfine couplings: single H atoms in oxygen vacancies in amorphous In–Ga oxide (In:Ga = 1:2)", "what_changes": "the site", "about": "These values are gathered from the members' own records, and the series may have further members that aren't given here. A pair of members is compared in the methods that have both. The methods disagree on it if two put it in opposite orders, each by more than any stated margin, and it's otherwise too close to tell if one is within that margin. Signs are counted likewise. A percentage is null where the mean size is within the margin. Agreement between methods doesn't show that they're right.", "quantities": [{"quantity": "the standard deviation of the whole ESR pattern at charge 0 (with one electron trapped on metals), in mT", "methods_and_checks": ["Plane-wave PAW DFT in VASP 6.6.1, with the potentials In_d, Ga_d_GW, Zn, O and H, at 450 eV, in a periodic amorphous cell of about 72 metal atoms, made self-consistent at the one k-point (¼, ¼, ¼). Each run begins with a rough one in PBEsol, which in a charged cell gives a BRMIX warning, as it starts from neutral atoms. Every run is a single point at a structure that r²SCAN relaxed in our DFT code, in a cell that a learned potential had quenched. A defect's structure is a minimum from a search about one site. It needn't be the lowest there, nor its charge the stable one. The cell has one defect for about 100 O, and a uniform background cancels any charge. Its O are matched to the perfect film's by the least movement, which also names any vacant site, and a distance from the defect is from the nearest of that site and its H. r²SCAN and LAK are meta-GGAs, and HSE06 is a screened hybrid. A hyperfine coupling, as ESR or ENDOR sees it, is between the cell's one unpaired electron and a nucleus, with the atoms at rest, scalar relativity and no spin–orbit coupling. It has an isotropic (Fermi contact) part and a dipolar one, and its principal values include both. The core's polarisation is included for O, and left out for the metals. The nuclear g-factors are 5.586 for ¹H, −0.758 for ¹⁷O, 1.231 for ¹¹⁵In, 1.344 for ⁶⁹Ga and 0.350 for ⁶⁷Zn, from PySCF's table. An atom's spin is that within its own sphere, so the atoms' spins add up to less than one, and H's small sphere holds only about 37% of a neutral H atom's. The spread is the share of the atoms over which the spin lies, by the participation ratio of their spins' sizes. The pattern's standard deviation is that in field of all the ESR lines together, resolved splittings included, from the couplings of all the cell's In, Ga and H, taken as those isotopes, over all directions, at a g of 2 and in a much greater field. It isn't one line's width, and where one nucleus gives most of it, ESR may see separate lines. In, Ga and Zn count as bonded to O within 2.65, 2.35 and 2.5 Å, and to H within 2.45, 2.2 and 2.25, and H to O within 1.3. Such a form is almost never the stable one, and many sites have none. Of about 2,100, 99% lay over the mean of the two neighbouring charges in HSE06, and a neutral H atom by 1.7 to 3.2 eV. In eight small radicals in r²SCAN, each element's largest principal values were on average within 3% of those of PySCF with all electrons. In another, whose spin lies in a p orbital of O, r²SCAN's isotropic part there was 50% too large, and HSE06's 4%. At a Zn with spin in its d shell, the core's term that is left out can exceed the isotropic coupling. In six defects' cells in r²SCAN, four k-points moved the largest isotropic coupling by at most 3%, though in three the gap closed, so a larger cell, which wasn't tried, might not hold the electron so. LAK's and HSE06's values are at r²SCAN's structure, and would differ at their own. No second code has repeated a film. Against the largest principal values at ten nuclei, of interstitial Zn in ZnSe, H in CaF₂, muonium in MgO and the radicals ZnH, GaO and InO, HSE06's median miss was 5%, with eight within 30%, which passes our bars of 15% and three quarters. r²SCAN's was 5%, and LAK's 6%. But the only Ga and In among them, in GaO and InO, were 46 and 68% too small in HSE06, 30 and 44% in r²SCAN, and 10 and 12% in LAK. We found no measured coupling of a vacancy, or in a film."], "members": [{"member": "cell 1, site 135", "note": "Its form lies over another that a wider search found at its site."}, {"note": "Its form is shallow in r²SCAN, and may ionise in a larger cell.", "r²SCAN": 578.8, "LAK": 579.3, "HSE06": 604.4}, {"member": "cell 1, site 140", "note": "Its form is shallow in r²SCAN, and may ionise in a larger cell. Its form is a separate and much higher structure.", "r²SCAN": 123.3, "LAK": 130.1, "HSE06": 128.4}, {"member": "cell 1, site 165", "r²SCAN": 115.2, "LAK": 113.5, "HSE06": 118.0}, {"member": "cell 2, site 159", "note": "Its form is shallow in r²SCAN, and may ionise in a larger cell. Its form lies over another that a wider search found at its site.", "r²SCAN": 322.8, "LAK": 334.4, "HSE06": 386.3}, {"member": "cell 2, site 164"}, {"member": "cell 2, site 166", "note": "Its form lies over another that a wider search found at its site.", "r²SCAN": 72.3, "LAK": 72.2, "HSE06": 73.4}, {"member": "cell 3, site 121", "note": "Its form lies over another that a wider search found at its site.", "r²SCAN": 145.1, "LAK": 137.4, "HSE06": 155.5}, {"member": "cell 3, site 121, from a later search", "note": "Its form is shallow in r²SCAN, and may ionise in a larger cell.", "r²SCAN": 282.0, "LAK": 270.9, "HSE06": 309.0}, {"member": "cell 3, site 99", "note": "Its form lies over another that a wider search found at its site. Its form is a separate and much higher structure."}, {"member": "cell 4, site 116", "note": "Its form is shallow in r²SCAN, and may ionise in a larger cell.", "r²SCAN": 605.9, "LAK": 627.8, "HSE06": 636.8}, {"member": "cell 4, site 120", "note": "Its form lies over another that a wider search found at its site. Its form is a separate and much higher structure.", "r²SCAN": 196.2, "LAK": 185.3, "HSE06": 206.7}, {"member": "cell 5, site 73"}, {"member": "cell 5, site 80", "r²SCAN": 263.0, "LAK": 251.1, "HSE06": 276.6}, {"member": "cell 5, site 87", "note": "Its form is shallow in r²SCAN, and may ionise in a larger cell.", "r²SCAN": 153.3, "LAK": 161.5, "HSE06": 158.4}, {"member": "cell 6, site 135", "r²SCAN": 91.1, "LAK": 88.9, "HSE06": 91.7}, {"member": "cell 6, site 160", "note": "Its form lies over another that a wider search found at its site."}, {"member": "cell 6, site 92", "note": "Its form is shallow in r²SCAN, and may ionise in a larger cell.", "r²SCAN": 150.4, "LAK": 157.7, "HSE06": 153.5}, {"member": "cell 7, site 89", "note": "Its form is shallow in r²SCAN, and may ionise in a larger cell.", "r²SCAN": 82.0, "LAK": 80.2, "HSE06": 82.1}, {"member": "cell 8, site 115"}, {"member": "cell 8, site 72", "r²SCAN": 104.1, "LAK": 109.5, "HSE06": 104.6}, {"member": "cell 8, site 95", "note": "Its form is shallow in r²SCAN, and may ionise in a larger cell. Its form lies over another that a wider search found at its site.", "r²SCAN": 162.1, "LAK": 158.3, "HSE06": 166.4}]}, {"quantity": "¹H's isotropic coupling at an H that isn't a hydroxyl's at charge 0 (with one electron trapped on metals), in MHz", "methods_and_checks": ["Plane-wave PAW DFT in VASP 6.6.1, with the potentials In_d, Ga_d_GW, Zn, O and H, at 450 eV, in a periodic amorphous cell of about 72 metal atoms, made self-consistent at the one k-point (¼, ¼, ¼). Each run begins with a rough one in PBEsol, which in a charged cell gives a BRMIX warning, as it starts from neutral atoms. Every run is a single point at a structure that r²SCAN relaxed in our DFT code, in a cell that a learned potential had quenched. A defect's structure is a minimum from a search about one site. It needn't be the lowest there, nor its charge the stable one. The cell has one defect for about 100 O, and a uniform background cancels any charge. Its O are matched to the perfect film's by the least movement, which also names any vacant site, and a distance from the defect is from the nearest of that site and its H. r²SCAN and LAK are meta-GGAs, and HSE06 is a screened hybrid. A hyperfine coupling, as ESR or ENDOR sees it, is between the cell's one unpaired electron and a nucleus, with the atoms at rest, scalar relativity and no spin–orbit coupling. It has an isotropic (Fermi contact) part and a dipolar one, and its principal values include both. The core's polarisation is included for O, and left out for the metals. The nuclear g-factors are 5.586 for ¹H, −0.758 for ¹⁷O, 1.231 for ¹¹⁵In, 1.344 for ⁶⁹Ga and 0.350 for ⁶⁷Zn, from PySCF's table. An atom's spin is that within its own sphere, so the atoms' spins add up to less than one, and H's small sphere holds only about 37% of a neutral H atom's. The spread is the share of the atoms over which the spin lies, by the participation ratio of their spins' sizes. The pattern's standard deviation is that in field of all the ESR lines together, resolved splittings included, from the couplings of all the cell's In, Ga and H, taken as those isotopes, over all directions, at a g of 2 and in a much greater field. It isn't one line's width, and where one nucleus gives most of it, ESR may see separate lines. In, Ga and Zn count as bonded to O within 2.65, 2.35 and 2.5 Å, and to H within 2.45, 2.2 and 2.25, and H to O within 1.3. Such a form is almost never the stable one, and many sites have none. Of about 2,100, 99% lay over the mean of the two neighbouring charges in HSE06, and a neutral H atom by 1.7 to 3.2 eV. In eight small radicals in r²SCAN, each element's largest principal values were on average within 3% of those of PySCF with all electrons. In another, whose spin lies in a p orbital of O, r²SCAN's isotropic part there was 50% too large, and HSE06's 4%. At a Zn with spin in its d shell, the core's term that is left out can exceed the isotropic coupling. In six defects' cells in r²SCAN, four k-points moved the largest isotropic coupling by at most 3%, though in three the gap closed, so a larger cell, which wasn't tried, might not hold the electron so. LAK's and HSE06's values are at r²SCAN's structure, and would differ at their own. No second code has repeated a film. Against the largest principal values at ten nuclei, of interstitial Zn in ZnSe, H in CaF₂, muonium in MgO and the radicals ZnH, GaO and InO, HSE06's median miss was 5%, with eight within 30%, which passes our bars of 15% and three quarters. r²SCAN's was 5%, and LAK's 6%. But the only Ga and In among them, in GaO and InO, were 46 and 68% too small in HSE06, 30 and 44% in r²SCAN, and 10 and 12% in LAK. We found no measured coupling of a vacancy, or in a film."], "members": [{"note": "Its form lies over another that a wider search found at its site."}, {"note": "Its form is shallow in r²SCAN, and may ionise in a larger cell.", "LAK": -7.0, "HSE06": 8.0}, {"note": "Its form is shallow in r²SCAN, and may ionise in a larger cell. Its form is a separate and much higher structure.", "r²SCAN": 10.0, "LAK": 8.0, "HSE06": 8.0}, {"r²SCAN": 61.0, "LAK": 49.0, "HSE06": 55.0}, {"note": "Its form is shallow in r²SCAN, and may ionise in a larger cell. Its form lies over another that a wider search found at its site.", "r²SCAN": 26.0}, {"note": "Its form lies over another that a wider search found at its site.", "r²SCAN": 12.0, "LAK": 9.0, "HSE06": 8.0}, {"note": "Its form lies over another that a wider search found at its site.", "r²SCAN": 9.0, "LAK": 7.0, "HSE06": 7.0}, {"note": "Its form is shallow in r²SCAN, and may ionise in a larger cell.", "r²SCAN": 4.0, "LAK": 3.0, "HSE06": 3.0}, {"note": "Its form lies over another that a wider search found at its site. Its form is a separate and much higher structure.", "LAK": 9.0, "HSE06": 8.0}, {"note": "Its form is shallow in r²SCAN, and may ionise in a larger cell.", "r²SCAN": 72.0, "LAK": 71.0, "HSE06": 63.0}, {"note": "Its form lies over another that a wider search found at its site. Its form is a separate and much higher structure.", "r²SCAN": 28.0, "LAK": 24.0}, {"r²SCAN": 27.0, "LAK": 23.0, "HSE06": 23.0}, {"note": "Its form is shallow in r²SCAN, and may ionise in a larger cell.", "r²SCAN": 76.0, "LAK": 66.0, "HSE06": 63.0}, {"r²SCAN": 12.0, "LAK": 10.0, "HSE06": 9.0}, {"note": "Its form lies over another that a wider search found at its site."}, {"note": "Its form is shallow in r²SCAN, and may ionise in a larger cell.", "r²SCAN": 169.0, "HSE06": 151.0}, {"note": "Its form is shallow in r²SCAN, and may ionise in a larger cell.", "r²SCAN": 174.0, "HSE06": 161.0}, {"r²SCAN": 20.0, "LAK": 19.0, "HSE06": 17.0}, {"note": "Its form is shallow in r²SCAN, and may ionise in a larger cell. Its form lies over another that a wider search found at its site.", "r²SCAN": 176.0, "LAK": 159.0, "HSE06": 162.0}]}, {"quantity": "¹¹⁵In's isotropic coupling at the metal with the most spin at charge 0 (with one electron trapped on metals), in MHz", "methods_and_checks": ["Plane-wave PAW DFT in VASP 6.6.1, with the potentials In_d, Ga_d_GW, Zn, O and H, at 450 eV, in a periodic amorphous cell of about 72 metal atoms, made self-consistent at the one k-point (¼, ¼, ¼). Each run begins with a rough one in PBEsol, which in a charged cell gives a BRMIX warning, as it starts from neutral atoms. Every run is a single point at a structure that r²SCAN relaxed in our DFT code, in a cell that a learned potential had quenched. A defect's structure is a minimum from a search about one site. It needn't be the lowest there, nor its charge the stable one. The cell has one defect for about 100 O, and a uniform background cancels any charge. Its O are matched to the perfect film's by the least movement, which also names any vacant site, and a distance from the defect is from the nearest of that site and its H. r²SCAN and LAK are meta-GGAs, and HSE06 is a screened hybrid. A hyperfine coupling, as ESR or ENDOR sees it, is between the cell's one unpaired electron and a nucleus, with the atoms at rest, scalar relativity and no spin–orbit coupling. It has an isotropic (Fermi contact) part and a dipolar one, and its principal values include both. The core's polarisation is included for O, and left out for the metals. The nuclear g-factors are 5.586 for ¹H, −0.758 for ¹⁷O, 1.231 for ¹¹⁵In, 1.344 for ⁶⁹Ga and 0.350 for ⁶⁷Zn, from PySCF's table. An atom's spin is that within its own sphere, so the atoms' spins add up to less than one, and H's small sphere holds only about 37% of a neutral H atom's. The spread is the share of the atoms over which the spin lies, by the participation ratio of their spins' sizes. The pattern's standard deviation is that in field of all the ESR lines together, resolved splittings included, from the couplings of all the cell's In, Ga and H, taken as those isotopes, over all directions, at a g of 2 and in a much greater field. It isn't one line's width, and where one nucleus gives most of it, ESR may see separate lines. In, Ga and Zn count as bonded to O within 2.65, 2.35 and 2.5 Å, and to H within 2.45, 2.2 and 2.25, and H to O within 1.3. Such a form is almost never the stable one, and many sites have none. Of about 2,100, 99% lay over the mean of the two neighbouring charges in HSE06, and a neutral H atom by 1.7 to 3.2 eV. In eight small radicals in r²SCAN, each element's largest principal values were on average within 3% of those of PySCF with all electrons. In another, whose spin lies in a p orbital of O, r²SCAN's isotropic part there was 50% too large, and HSE06's 4%. At a Zn with spin in its d shell, the core's term that is left out can exceed the isotropic coupling. In six defects' cells in r²SCAN, four k-points moved the largest isotropic coupling by at most 3%, though in three the gap closed, so a larger cell, which wasn't tried, might not hold the electron so. LAK's and HSE06's values are at r²SCAN's structure, and would differ at their own. No second code has repeated a film. Against the largest principal values at ten nuclei, of interstitial Zn in ZnSe, H in CaF₂, muonium in MgO and the radicals ZnH, GaO and InO, HSE06's median miss was 5%, with eight within 30%, which passes our bars of 15% and three quarters. r²SCAN's was 5%, and LAK's 6%. But the only Ga and In among them, in GaO and InO, were 46 and 68% too small in HSE06, 30 and 44% in r²SCAN, and 10 and 12% in LAK. We found no measured coupling of a vacancy, or in a film."], "members": [{"note": "Its form lies over another that a wider search found at its site.", "r²SCAN": 6876.0, "LAK": 7212.0, "HSE06": 7052.0}, {"note": "Its form is shallow in r²SCAN, and may ionise in a larger cell.", "r²SCAN": 5629.0, "LAK": 5632.0, "HSE06": 5879.0}, {"member": "cell 2, site 159, In 20 (4 O)", "note": "Its form is shallow in r²SCAN, and may ionise in a larger cell. Its form lies over another that a wider search found at its site.", "r²SCAN": 3064.0, "LAK": 3201.0, "HSE06": 3711.0}, {"r²SCAN": 7598.0, "LAK": 7875.0, "HSE06": 7772.0}, {"member": "cell 3, site 121, from a later search, In 16 (5 O)", "note": "Its form is shallow in r²SCAN, and may ionise in a larger cell.", "r²SCAN": 2703.0, "LAK": 2595.0, "HSE06": 2974.0}, {"member": "cell 4, site 116, In 22 (4 O)", "note": "Its form is shallow in r²SCAN, and may ionise in a larger cell.", "r²SCAN": 5859.0, "LAK": 6088.0, "HSE06": 6165.0}, {"member": "cell 5, site 80, In 17 (4 O)", "r²SCAN": 2530.0, "LAK": 2413.0, "HSE06": 2667.0}, {"r²SCAN": 8751.0, "LAK": 9283.0, "HSE06": 9128.0}], "agreement": {"margin": 10.0, "all methods": {"on_each_member's_sign": {"agree": 8, "disagree": 0}, "on_each_pair's_order": {"agree": 28, "disagree": 0}}, "LAK against r²SCAN": {"on_each_member's_sign": {"agree": 8, "disagree": 0}, "on_each_pair's_order": {"agree": 28, "disagree": 0}, "mean_difference": 161.0, "mean_absolute_difference_as_percent_of_the_mean_size": 4.0, "mean_absolute_difference_in_changes_between_members_as_percent_of_their_mean_size": 9.6}, "HSE06 against r²SCAN": {"on_each_member's_sign": {"agree": 8, "disagree": 0}, "on_each_pair's_order": {"agree": 28, "disagree": 0}, "mean_difference": 292.0, "mean_absolute_difference_as_percent_of_the_mean_size": 5.4, "mean_absolute_difference_in_changes_between_members_as_percent_of_their_mean_size": 6.3}}}, {"quantity": "⁶⁹Ga's isotropic coupling at the metal with the most spin at charge 0 (with one electron trapped on metals), in MHz", "methods_and_checks": ["Plane-wave PAW DFT in VASP 6.6.1, with the potentials In_d, Ga_d_GW, Zn, O and H, at 450 eV, in a periodic amorphous cell of about 72 metal atoms, made self-consistent at the one k-point (¼, ¼, ¼). Each run begins with a rough one in PBEsol, which in a charged cell gives a BRMIX warning, as it starts from neutral atoms. Every run is a single point at a structure that r²SCAN relaxed in our DFT code, in a cell that a learned potential had quenched. A defect's structure is a minimum from a search about one site. It needn't be the lowest there, nor its charge the stable one. The cell has one defect for about 100 O, and a uniform background cancels any charge. Its O are matched to the perfect film's by the least movement, which also names any vacant site, and a distance from the defect is from the nearest of that site and its H. r²SCAN and LAK are meta-GGAs, and HSE06 is a screened hybrid. A hyperfine coupling, as ESR or ENDOR sees it, is between the cell's one unpaired electron and a nucleus, with the atoms at rest, scalar relativity and no spin–orbit coupling. It has an isotropic (Fermi contact) part and a dipolar one, and its principal values include both. The core's polarisation is included for O, and left out for the metals. The nuclear g-factors are 5.586 for ¹H, −0.758 for ¹⁷O, 1.231 for ¹¹⁵In, 1.344 for ⁶⁹Ga and 0.350 for ⁶⁷Zn, from PySCF's table. An atom's spin is that within its own sphere, so the atoms' spins add up to less than one, and H's small sphere holds only about 37% of a neutral H atom's. The spread is the share of the atoms over which the spin lies, by the participation ratio of their spins' sizes. The pattern's standard deviation is that in field of all the ESR lines together, resolved splittings included, from the couplings of all the cell's In, Ga and H, taken as those isotopes, over all directions, at a g of 2 and in a much greater field. It isn't one line's width, and where one nucleus gives most of it, ESR may see separate lines. In, Ga and Zn count as bonded to O within 2.65, 2.35 and 2.5 Å, and to H within 2.45, 2.2 and 2.25, and H to O within 1.3. Such a form is almost never the stable one, and many sites have none. Of about 2,100, 99% lay over the mean of the two neighbouring charges in HSE06, and a neutral H atom by 1.7 to 3.2 eV. In eight small radicals in r²SCAN, each element's largest principal values were on average within 3% of those of PySCF with all electrons. In another, whose spin lies in a p orbital of O, r²SCAN's isotropic part there was 50% too large, and HSE06's 4%. At a Zn with spin in its d shell, the core's term that is left out can exceed the isotropic coupling. In six defects' cells in r²SCAN, four k-points moved the largest isotropic coupling by at most 3%, though in three the gap closed, so a larger cell, which wasn't tried, might not hold the electron so. LAK's and HSE06's values are at r²SCAN's structure, and would differ at their own. No second code has repeated a film. Against the largest principal values at ten nuclei, of interstitial Zn in ZnSe, H in CaF₂, muonium in MgO and the radicals ZnH, GaO and InO, HSE06's median miss was 5%, with eight within 30%, which passes our bars of 15% and three quarters. r²SCAN's was 5%, and LAK's 6%. But the only Ga and In among them, in GaO and InO, were 46 and 68% too small in HSE06, 30 and 44% in r²SCAN, and 10 and 12% in LAK. We found no measured coupling of a vacancy, or in a film."], "members": [{"member": "cell 1, site 140, Ga 50 (3 O)", "note": "Its form is shallow in r²SCAN, and may ionise in a larger cell. Its form is a separate and much higher structure.", "r²SCAN": 3005.0, "LAK": 3217.0, "HSE06": 3146.0}, {"member": "cell 1, site 165, Ga 59 (3 O and 1 H)", "r²SCAN": 2279.0, "LAK": 2361.0, "HSE06": 2284.0}, {"member": "cell 2, site 166, Ga 47 (3 O)", "note": "Its form lies over another that a wider search found at its site.", "r²SCAN": 1549.0, "LAK": 1579.0, "HSE06": 1588.0}, {"member": "cell 3, site 121, Ga 33 (3 O)", "note": "Its form lies over another that a wider search found at its site.", "r²SCAN": 1564.0, "LAK": 1634.0, "HSE06": 1565.0}, {"member": "cell 3, site 99, Ga 45 (3 O)", "note": "Its form lies over another that a wider search found at its site. Its form is a separate and much higher structure.", "r²SCAN": 2625.0, "LAK": 2719.0, "HSE06": 2678.0}, {"member": "cell 4, site 120, Ga 37 (3 O)", "note": "Its form lies over another that a wider search found at its site. Its form is a separate and much higher structure.", "r²SCAN": 1412.0, "LAK": 1434.0, "HSE06": 1362.0}, {"member": "cell 5, site 73, Ga 40 (3 O)", "r²SCAN": 3290.0, "LAK": 3509.0, "HSE06": 3329.0}, {"member": "cell 5, site 87, Ga 69 (3 O and 1 H)", "note": "Its form is shallow in r²SCAN, and may ionise in a larger cell.", "r²SCAN": 3750.0, "LAK": 3986.0, "HSE06": 3888.0}, {"r²SCAN": 1988.0, "LAK": 2053.0, "HSE06": 1982.0}, {"note": "Its form lies over another that a wider search found at its site.", "r²SCAN": 2089.0, "LAK": 2125.0, "HSE06": 2085.0}, {"member": "cell 6, site 92, Ga 32 (3 O)", "note": "Its form is shallow in r²SCAN, and may ionise in a larger cell.", "r²SCAN": 3747.0, "LAK": 3934.0, "HSE06": 3829.0}, {"member": "cell 7, site 89, Ga 44 (4 O)", "note": "Its form is shallow in r²SCAN, and may ionise in a larger cell.", "r²SCAN": 1811.0, "LAK": 1858.0, "HSE06": 1879.0}, {"member": "cell 8, site 72, Ga 25 (3 O)", "r²SCAN": 2536.0, "LAK": 2701.0, "HSE06": 2557.0}, {"member": "cell 8, site 95, Ga 41 (4 O)", "note": "Its form is shallow in r²SCAN, and may ionise in a larger cell. Its form lies over another that a wider search found at its site.", "r²SCAN": 2587.0, "LAK": 2797.0, "HSE06": 2625.0}], "agreement": {"margin": 10.0, "all methods": {"on_each_member's_sign": {"agree": 14, "disagree": 0}, "on_each_pair's_order": {"agree": 88, "disagree": 2, "too_close_to_tell": 1}}, "LAK against r²SCAN": {"on_each_member's_sign": {"agree": 14, "disagree": 0}, "on_each_pair's_order": {"agree": 89, "disagree": 1, "too_close_to_tell": 1}, "mean_difference": 120.0, "mean_absolute_difference_as_percent_of_the_mean_size": 4.9, "mean_absolute_difference_in_changes_between_members_as_percent_of_their_mean_size": 10.2}, "HSE06 against r²SCAN": {"on_each_member's_sign": {"agree": 14, "disagree": 0}, "on_each_pair's_order": {"agree": 89, "disagree": 1, "too_close_to_tell": 1}, "mean_difference": 40.4, "mean_absolute_difference_as_percent_of_the_mean_size": 2.0, "mean_absolute_difference_in_changes_between_members_as_percent_of_their_mean_size": 6.7}}}]}